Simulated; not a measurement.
{"property": "migration barrier, by several methods", "host": "BN", "host_structure": "zinc-blende", "defect": "interstitial Ag", "charge": 1, "unpaired_electrons": 0, "definition": "The highest point of the lowest path that was found on which the guest can travel without end in at least one direction, counted from the defect's lowest form (a form is a relaxed local minimum), at a fixed charge and spin. As for diffusion in equilibrium, the path needn't pass through that form, though a guest that starts there has to get out of it first. The guest may take a host atom's site while that atom stays beside it (within 3.3 Å for the lowest form, unless the path has a lower one, and about 4.7 Å on the way, or 0.3 Å more in the larger cell). It leaves out the energy to form the defect, and any trapping at others. That path is r²SCAN's, for travel in all three dimensions. A rough first look in r²SCAN tried the charges +2, +1 and 0. This one was taken as the lowest of those over part of the gap. It needn't be the stable one at a given Fermi level.", "in_every_method": "The structures are r²SCAN's, in fixed supercells on the host's r²SCAN lattice, and the other methods' values are at those. A method shares the doubts of those that it builds on. There is no zero-point, thermal or spin–orbit term, and the two functionals have no added dispersion term. The values are for supercells with no spin polarisation, and a state with opposite moments on two parts of the defect can be lower. A charged cell has a uniform background, and no correction, which would nearly cancel in a barrier.", "check_against_measurements": "Only the two functionals were set against measurements of anything like this defect. The search can miss a lower form or path, which no later method would mend, and a measured barrier can include trapping or be along a harder direction.", "methods": [{"method": "r²SCAN", "program": "dft", "how": "Plane-wave PAW DFT, on the host's r²SCAN lattice, with the supercell fixed and all atoms free. Forms were relaxed from many starts and joined by climbing-image elastic bands, in r²SCAN at 420 eV, in 128 sites with one mean-value k-point. The search then went on from its low forms and hops in 432 sites with the Γ point. In all it took 125 relaxations and 99 bands in r²SCAN. r²SCAN's barrier is from single points on the deciding structures, at 520 eV with one mean-value k-point. Those runs were made earlier, and aren't among the times below.", "known_error": "It missed 10 loosely measured barriers of interstitials, most in nitrides, by 0.43 eV on average (at worst 1.15 too low).", "barrier_eV": 1.63}, {"method": "HSE06", "program": "dft", "how": "r²SCAN's value, plus the change from r²SCAN to HSE06 in self-consistent single points, in 128 sites at 520 eV with one mean-value k-point.", "known_error": "With its own structures it did about as well as r²SCAN on those.", "barrier_eV": 1.57}, {"method": "RPA+ on r²SCAN's orbitals", "program": "dft", "how": "r²SCAN's value, plus the change from r²SCAN to exact exchange with random-phase correlation and a local short-range correction, evaluated once on r²SCAN's orbitals. That is for the whole cell of 128 sites at 500 eV, without the cores' correlation, at the one k-point (½, ½, 0).", "known_error": "It wasn't checked on this sort of defect, and was no nearer than r²SCAN to other guests' measured barriers. Another k-point moved its change by up to 0.24 eV in a test with a small gap, and by 0.03 or less in four others.", "barrier_eV": 1.41, "each_run_with_its_scf": ["16.3 minutes on 32 vCPUs, with 22 GiB", "14.5 minutes on 32 vCPUs, with 22 GiB"]}, {"method": "RPA+ on HSE06's orbitals", "program": "dft", "how": "HSE06's value, plus the change from HSE06 to exact exchange with random-phase correlation and a local short-range correction, evaluated once on HSE06's orbitals. That is for the whole cell of 128 sites at 500 eV, without the cores' correlation, at the one k-point (½, ½, 0).", "known_error": "It wasn't checked on this sort of defect, and was no nearer than r²SCAN to other guests' measured barriers. Other k-points moved its change by up to 0.05 eV in five hops in Si and Ge.", "barrier_eV": 1.42, "each_run_with_its_scf": ["16.0 minutes on 32 vCPUs, with 28 GiB", "17.6 minutes on 32 vCPUs, with 28 GiB"]}, {"method": "CCSD(T) embedded in RPA+", "program": "dft", "how": "The value in RPA+ on HSE06's orbitals, plus the change when coupled cluster with singles, doubles and perturbative triples replaces it for 82 electrons on and around 1 Ag, 6 B and 8 N, in the same cell and at the same k-point. It keeps about 8 to 11 virtual natural orbitals for each occupied one, with an MP2 correction for more. The rest of the crystal stays in RPA+.", "known_error": "It wasn't checked on this sort of defect, and was no nearer than r²SCAN to other guests' measured barriers. A larger region or more virtual orbitals moved it by up to 0.03 eV in five simple closed-shell hops.", "barrier_eV": 1.48, "each_run_with_its_scf_and_rpa": ["66.2 minutes on 60 vCPUs, with 48 GiB", "87.5 minutes on 60 vCPUs, with 47 GiB"]}], "warnings_in_those_runs": {"correlation_precision": "With these settings, the correlated method runs partly below double precision."}, "structures": {"about": "r²SCAN's places in the smaller cell, in Å, of the atoms near the change, at the minimum and then at the saddle, where like atoms are paired by nearness. The saddle needn't lie beside the minimum, so the arrows needn't show a single hop, and an atom's periodic image may be nearer to the guest than the place that is shown. A star marks CCSD(T)'s region.", "unit_cell_ang": [[3.61, 0.0, 0.0], [0.0, 3.61, 0.0], [0.0, 0.0, 3.61]], "supercell_ang": [[0.0, 7.219, 7.219], [7.219, 0.0, 7.219], [7.219, 7.219, 0.0]], "atoms": ["Ag* 0.00 0.00 0.00 → -1.23 -0.21 0.54", "B* 1.17 -1.17 -1.17 → 0.46 0.03 -0.03", "N* 1.03 1.28 -1.03 → 0.93 1.02 -0.88", "N* 1.04 -1.02 1.28 → 0.99 -0.85 0.99", "N* 0.84 -2.63 -0.85 → 0.84 -2.63 -0.83", "N* 0.85 -0.84 -2.63 → 0.85 -0.83 -2.65", "N* 2.63 -0.84 -0.84 → 2.66 -0.83 -0.84", "B* 1.81 -1.78 0.37 → 1.80 -1.77 0.06", "B* -0.37 -1.79 -1.80 → -0.06 -1.79 -1.80", "B* 1.80 0.37 -1.80 → 1.79 0.06 -1.79", "N* -1.12 1.13 1.12 → -1.09 1.42 1.34", "N* -1.27 -1.02 -1.03 → -1.10 -1.04 -1.13", "B* -1.90 0.11 1.90 → -1.74 0.44 2.27", "N* -2.80 -0.82 0.98 → -3.00 -1.01 0.83", "B* -1.96 -1.76 0.06 → -2.05 -1.94 -0.02", "B 1.77 1.97 0.06 → 1.77 1.93 0.10", "B -0.06 -1.76 1.96 → -0.07 -1.73 1.89", "B -1.90 1.91 0.10 → -1.92 2.01 0.16", "B 1.77 0.07 1.96 → 1.79 0.11 1.92", "N -2.80 0.99 -0.82 → -2.80 0.98 -0.82", "N -0.98 -0.82 2.80 → -0.96 -0.76 2.86", "B -1.96 0.07 -1.77 → -1.92 0.04 -1.82", "N -0.98 -2.62 0.98 → -1.00 -2.65 0.96", "B 1.75 -3.56 -1.75 → 1.75 -3.53 -1.73", "B 1.75 -1.75 -3.57 → 1.75 -1.72 -3.54", "B 3.57 -1.75 -1.75 → 3.55 -1.73 -1.74", "N 2.64 -2.64 -2.64 → 2.65 -2.62 -2.63", "B -0.06 1.97 -1.77 → -0.10 1.89 -1.73", "B -3.69 0.08 0.08 → -3.76 0.04 0.05", "N 2.63 0.99 0.98 → 2.66 1.00 0.99", "B -0.10 1.91 1.90 → 0.00 2.04 1.99", "N -0.98 0.99 -2.63 → -0.98 0.98 -2.63", "B -0.11 -3.53 0.11 → -0.07 -3.54 0.07", "B 3.54 0.12 0.12 → 3.55 0.09 0.08", "B -0.12 0.12 -3.54 → -0.07 0.08 -3.54", "N 0.82 2.80 0.98 → 0.85 2.82 0.99", "N 0.82 0.99 2.80 → 0.86 1.01 2.81", "N 2.70 -2.69 1.02 → 2.64 -2.63 0.98", "N -1.02 -2.69 -2.70 → -0.98 -2.65 -2.67", "N -0.98 2.80 -0.82 → -0.98 2.79 -0.80", "N 2.69 1.03 -2.70 → 2.63 0.99 -2.64", "N -2.80 0.98 2.80 → -2.86 1.05 2.87", "B -3.69 -1.72 1.88 → -3.72 -1.75 1.87"]}, "run_times": ["r²SCAN single point, in the DFT code, 2 runs (129 atoms): 8 to 9 s each on 16 vCPUs (AMD EPYC).", "HSE06 single point, in the DFT code, 2 runs (129 atoms): 26 to 27 s each on 16 vCPUs (AMD EPYC).", "RPA+ single point on r²SCAN's orbitals, in the DFT code, 2 runs (129 atoms): 873 to 978 s each on 32 vCPUs (AMD EPYC).", "RPA+ single point on HSE06's orbitals, in the DFT code, 2 runs (129 atoms): 961 to 1,060 s each on 32 vCPUs (AMD EPYC).", "CCSD(T) within RPA+ single point on HSE06's orbitals, in the DFT code, 2 runs (129 atoms): 3,972 to 5,253 s each on 60 vCPUs (Intel Xeon)."]}